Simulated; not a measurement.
{"material": "amorphous SiO₂/largely crystalline HfO₂ with an oxide layer of 75% P and 25% Al", "family": "dipole layers between amorphous silica and largely crystalline hafnia", "design": {"dopant": "P", "codopant": "Al", "share": 25}, "added_cations_1e14_per_cm2": {"Al": 1.81, "P": 5.44}, "method": "Learned potentials made this structure. NEP89 quenched the two films, and PET-MAD relaxed them, and then, with every mass set to 25 u, melted the middle of the stack at 5000 K, held it at 3200 K for 4.5 ps, cooled it to 1400 K in 9 ps and then to 100 K, and relaxed it. r²SCAN at 500 eV (PAW, Γ point, dipole correction) then relaxed it for up to 12 steps, towards 0.12 eV/Å. Atoms tagged 0 stayed where the potentials put them, and those tagged 2 moved as one body. The undoped stacks' and crystalline oxides' values were calculated beforehand in the DFT code, with the same PAW files. A threshold shift is the vacuum step of a blank, which is the same stack with a layer of HfO₂, less this stack's. In trials with P alone, no chain of bonds joined the silica to the hafnia in 3 of 16 cells. The shift of such a cell is that of two separate faces with the oxide between them, and not of a bonded gate stack.", "check_against_measurements": "This method missed its check: for six elements, differences between mean shifts were 0.32 V off, where 0.25 was allowed and predicting no change gives 0.44. That supports a large change's direction, and not its size. The other quantities are unchecked. Measured with Al alone, in other stacks: +40 mV for each 10¹⁴/cm² (Suarez-Segovia et al., IEEE Electron Device Letters), and +0.12 V for 0.56 nm of its oxide (Zheng et al., IEEE Transactions on Electron Devices, 2022). No measured shift was compared for P.", "limits": "There is no silicon channel, gate metal or fixed charge, and the layer was put at the interface by hand. The potentials have no explicit long-range electrostatics. PET-MAD's energies favour large dipoles more than r²SCAN's do, so it probably exaggerates differences between layers. The slab's free faces can set its gap. The melt's height is fixed by an assumed volume for each oxide, which the added thickness mostly repeats.", "note": "This is one small glass. Its step scatters from glass to glass by 0.6 to 1.2 V, depending on the layer, so only the mean of many is a prediction. A state's shares are as the DFT code divides it among the atoms, and another division would give other shares.", "zero_of_the_shifts": "The blank only adds HfO₂ to HfO₂, which should shift nothing, yet its vacuum step lies 0.26 ± 0.05 V from that of the stack with no layer, for an unknown cause. So the zero of these shifts is unsure by about that much, and those from the blank were mostly more negative than the measured ones.", "threshold_shift_of_all_cells_V": {"mean": -0.291, "standard_error": 0.093, "cells": 126, "mean_from_the_stack_with_no_layer": -0.027}, "left_out_of_the_mean_because": "the gap was under 0.2 eV", "r2SCAN": {"vacuum_step_hafnia_less_silica_eV": -3.947, "slab_gap_eV": 0.024, "highest_filled_state_shares": {"O": 0.96, "Si": 0.04, "Hf": 0.0, "Al": 0.0, "P": 0.0}, "lowest_empty_state_shares": {"O": 0.43, "Si": 0.0, "Hf": 0.57, "Al": 0.0, "P": 0.0}, "threshold_shift_V": 2.307, "largest_force_left_eV_per_angstrom": 0.062, "dopants": {"Al": {"effective_coordination_number": 3.83, "oxygen_bond_angstrom": 1.753, "share_of_its_oxygens_on_Si": 0.38, "share_of_its_oxygens_on_Hf": 0.38}, "P": {"effective_coordination_number": 3.93, "oxygen_bond_angstrom": 1.533, "share_of_its_oxygens_on_Si": 0.09, "share_of_its_oxygens_on_Hf": 0.74}}, "Si_O_Si_bridges": 45, "oxygens_on_one_Si": 6, "O_O_bonds": 0}, "structure_from_the_learned_potentials": {"cell_angstrom": [10.5, 10.5, 30.0], "elements": "O O Si O Si O Si O O O O Si O Si O O Si O O O O O O Si O O O O Si O O O Si Si Si O O Si O O Si O Si O O Si Si O O Si O Si Si O Si Si O O O O O O O O O O O Si O O Si Si O O Hf Hf O O O Hf Hf O O O O Hf Hf O Hf O Hf Hf O O O O O O O Hf Hf O O O O O O O O O Hf Hf O O O Hf Hf O O Hf O Hf O O O O Hf O Hf Hf O Hf Hf O O O O O Hf O Hf O O O O Al P O O P O O O O O O Al O O O O P P O O O P P O O", "tags": "00001100111011010101000000110000100001011011001110101111010001100100101011122122111212212221211121221111211112211212122221222111222112221212122111111111111111111111111111", "positions_angstrom": [[2.664, 7.051, 7.528], [5.564, 3.476, 7.999], [6.219, 0.589, 7.029], [2.446, 10.055, 8.939], [4.242, 4.121, 11.818], [8.463, 9.868, 14.24], [6.163, 3.412, 6.498], [1.375, 8.033, 5.495], [8.619, 2.515, 12.171], [6.69, 6.636, 10.143], [0.183, 10.33, 13.081], [8.824, 4.387, 7.317], [5.0, 5.55, 11.941], [5.374, 1.523, 12.461], [7.292, 1.156, 8.141], [0.549, 5.662, 11.305], [5.41, 6.345, 6.005], [4.095, 7.03, 9.914], [6.736, 7.254, 5.696], [0.247, 10.123, 10.291], [0.376, 8.959, 7.746], [8.032, 5.595, 7.996], [9.531, 3.603, 8.557], [0.558, 3.048, 8.579], [3.46, 4.846, 8.577], [6.916, 9.828, 6.294], [6.756, 1.121, 13.317], [6.296, 1.518, 11.056], [0.179, 8.973, 6.148], [4.008, 6.889, 5.311], [3.392, 2.081, 8.599], [5.607, 4.732, 5.681], [1.12, 4.162, 11.502], [7.649, 8.38, 6.487], [3.836, 6.4, 8.455], [9.908, 4.815, 6.176], [5.872, 1.86, 6.032], [10.003, 9.755, 11.678], [5.21, 6.528, 7.604], [1.234, 7.797, 9.912], [9.464, 3.023, 13.453], [7.77, 8.082, 8.097], [5.318, 6.858, 10.989], [9.266, 6.823, 9.828], [9.162, 8.438, 5.849], [3.307, 0.58, 7.977], [7.87, 6.791, 9.046], [0.325, 3.571, 12.81], [2.528, 8.845, 16.332], [0.934, 4.253, 6.07], [2.648, 4.307, 11.986], [4.21, 3.451, 8.863], [7.652, 1.236, 11.913], [4.372, 0.304, 12.641], [1.081, 9.245, 9.173], [9.924, 0.185, 14.457], [0.987, 2.714, 5.449], [4.593, 3.473, 10.405], [1.383, 4.032, 7.6], [1.86, 5.415, 5.437], [4.829, 0.07, 7.725], [1.023, 3.227, 10.153], [8.524, 10.43, 11.561], [2.594, 0.757, 6.522], [7.766, 3.491, 6.517], [9.703, 1.785, 14.516], [0.278, 0.039, 5.642], [2.464, 6.873, 5.908], [5.4, 8.137, 11.937], [0.528, 1.597, 7.83], [0.041, 7.071, 10.742], [1.073, 1.298, 6.301], [7.739, 10.265, 20.172], [6.297, 3.634, 15.129], [5.574, 4.682, 19.379], [2.477, 8.68, 24.268], [1.007, 8.683, 22.875], [4.194, 7.099, 15.666], [8.978, 8.691, 22.668], [2.479, 1.678, 24.268], [6.086, 8.816, 19.841], [4.753, 10.274, 20.76], [5.637, 8.651, 17.986], [1.331, 10.432, 24.689], [7.388, 1.201, 18.19], [2.478, 5.176, 24.266], [10.395, 3.43, 23.152], [10.037, 8.936, 18.308], [7.732, 5.182, 24.252], [3.776, 6.929, 24.638], [5.141, 6.931, 23.162], [0.405, 1.695, 20.34], [3.775, 10.43, 24.643], [4.578, 3.664, 20.98], [7.717, 7.737, 19.872], [10.473, 10.353, 21.026], [8.978, 1.681, 22.67], [4.53, 1.754, 16.108], [1.01, 5.179, 22.869], [5.139, 10.43, 23.165], [2.561, 4.536, 20.998], [7.715, 8.707, 16.25], [2.24, 9.184, 19.306], [10.033, 6.931, 20.947], [3.724, 8.684, 22.682], [3.15, 4.916, 19.163], [4.894, 7.361, 20.694], [0.192, 3.675, 21.103], [0.663, 1.152, 18.53], [6.253, 8.682, 22.869], [5.142, 3.43, 23.162], [1.435, 10.049, 17.703], [7.439, 4.769, 19.962], [6.256, 1.679, 22.876], [0.001, 4.744, 18.851], [10.397, 6.931, 23.151], [3.04, 8.202, 20.77], [9.028, 6.934, 24.62], [6.585, 10.429, 24.687], [7.73, 8.682, 24.254], [8.981, 5.183, 22.667], [5.964, 7.242, 16.584], [1.331, 3.431, 24.689], [9.027, 10.434, 24.631], [3.727, 1.678, 22.682], [2.173, 0.856, 16.247], [9.361, 8.727, 20.29], [2.161, 6.537, 20.956], [7.733, 1.68, 24.258], [10.393, 10.434, 23.155], [3.776, 3.426, 24.638], [6.387, 2.313, 16.759], [9.308, 5.098, 20.416], [6.256, 5.182, 22.868], [6.586, 3.434, 24.683], [1.334, 6.928, 24.684], [2.37, 2.464, 20.398], [9.026, 3.432, 24.623], [1.633, 4.656, 17.824], [3.727, 5.177, 22.682], [4.304, 1.707, 20.084], [1.009, 1.682, 22.873], [6.587, 6.933, 24.682], [6.406, 1.866, 20.376], [8.658, 4.199, 14.32], [9.45, 8.676, 16.673], [7.623, 1.28, 19.693], [10.352, 10.013, 15.901], [3.33, 8.645, 13.914], [3.009, 7.972, 15.215], [1.593, 6.63, 17.319], [2.673, 3.125, 17.095], [5.312, 3.001, 18.405], [4.747, 2.964, 12.845], [1.799, 6.976, 14.841], [6.018, 9.07, 14.55], [4.796, 9.208, 13.107], [0.71, 4.923, 15.884], [7.997, 3.727, 16.766], [8.897, 2.062, 19.971], [5.631, 5.882, 17.862], [7.577, 4.425, 15.447], [0.845, 6.426, 15.98], [6.968, 0.578, 15.841], [3.505, 1.023, 18.294], [10.044, 8.142, 11.884], [3.233, 1.719, 16.89], [7.223, 9.784, 15.155], [10.04, 7.202, 15.936], [7.312, 5.93, 15.59]]}, "structure_after_r2SCAN": {"cell_angstrom": [10.5, 10.5, 30.0], "elements": "O O Si O Si O Si O O O O Si O Si O O Si O O O O O O Si O O O O Si O O O Si Si Si O O Si O O Si O Si O O Si Si O O Si O Si Si O Si Si O O O O O O O O O O O Si O O Si Si O O Hf Hf O O O Hf Hf O O O O Hf Hf O Hf O Hf Hf O O O O O O O Hf Hf O O O O O O O O O Hf Hf O O O Hf Hf O O Hf O Hf O O O O Hf O Hf Hf O Hf Hf O O O O O Hf O Hf O O O O Al P O O P O O O O O O Al O O O O P P O O O P P O O", "tags": "00001100111011010101000000110000100001011011001110101111010001100100101011122122111212212221211121221111211112211212122221222111222112221212122111111111111111111111111111", "positions_angstrom": [[2.664, 7.051, 7.528], [5.564, 3.476, 7.999], [6.219, 0.589, 7.029], [2.446, 10.055, 8.939], [4.292, 4.116, 11.807], [8.55, 9.803, 14.156], [6.163, 3.412, 6.498], [1.375, 8.033, 5.495], [8.736, 2.421, 12.07], [6.728, 6.594, 10.13], [0.245, 10.333, 12.981], [8.824, 4.387, 7.317], [5.054, 5.54, 11.941], [5.446, 1.528, 12.429], [7.292, 1.156, 8.141], [0.578, 5.642, 11.308], [5.41, 6.345, 6.005], [4.113, 7.013, 9.923], [6.736, 7.254, 5.696], [0.24, 10.097, 10.245], [0.376, 8.959, 7.746], [8.032, 5.595, 7.996], [9.531, 3.603, 8.557], [0.558, 3.048, 8.579], [3.46, 4.846, 8.577], [6.916, 9.828, 6.294], [6.842, 1.126, 13.275], [6.338, 1.509, 11.016], [0.179, 8.973, 6.148], [4.008, 6.889, 5.311], [3.392, 2.081, 8.599], [5.607, 4.732, 5.681], [1.183, 4.154, 11.477], [7.649, 8.38, 6.487], [3.836, 6.4, 8.455], [9.908, 4.815, 6.176], [5.872, 1.86, 6.032], [10.02, 9.708, 11.62], [5.21, 6.528, 7.604], [1.269, 7.783, 9.903], [9.55, 2.948, 13.356], [7.77, 8.082, 8.097], [5.364, 6.832, 10.96], [9.295, 6.824, 9.819], [9.162, 8.438, 5.849], [3.307, 0.58, 7.977], [7.898, 6.792, 9.031], [0.419, 3.517, 12.783], [2.626, 8.684, 16.223], [0.934, 4.253, 6.07], [2.703, 4.314, 11.984], [4.21, 3.451, 8.863], [7.703, 1.19, 11.831], [4.452, 0.303, 12.628], [1.098, 9.226, 9.149], [10.002, 0.146, 14.362], [0.987, 2.714, 5.449], [4.614, 3.455, 10.402], [1.383, 4.032, 7.6], [1.86, 5.415, 5.437], [4.829, 0.07, 7.725], [1.058, 3.222, 10.144], [8.521, 10.34, 11.533], [2.594, 0.757, 6.522], [7.766, 3.491, 6.517], [9.756, 1.739, 14.469], [0.278, 0.039, 5.642], [2.464, 6.873, 5.908], [5.495, 8.115, 11.896], [0.528, 1.597, 7.83], [0.076, 7.047, 10.721], [1.073, 1.298, 6.301], [7.899, 10.136, 19.939], [6.364, 3.625, 15.034], [5.631, 4.601, 19.203], [2.606, 8.505, 24.072], [1.136, 8.508, 22.679], [4.299, 6.98, 15.492], [9.107, 8.516, 22.472], [2.608, 1.503, 24.072], [6.234, 8.672, 19.653], [4.871, 10.1, 20.582], [5.738, 8.536, 17.823], [1.461, 10.256, 24.493], [7.57, 1.172, 18.015], [2.607, 5.001, 24.07], [10.524, 3.254, 22.957], [10.194, 8.775, 18.127], [7.861, 5.006, 24.056], [3.905, 6.754, 24.442], [5.27, 6.755, 22.966], [0.524, 1.544, 20.164], [3.904, 10.254, 24.447], [4.687, 3.493, 20.799], [7.87, 7.604, 19.644], [10.607, 10.192, 20.838], [9.107, 1.505, 22.474], [4.661, 1.635, 15.93], [1.139, 5.004, 22.674], [5.268, 10.255, 22.969], [2.64, 4.381, 20.856], [7.833, 8.6, 16.144], [2.334, 9.084, 19.168], [10.148, 6.747, 20.742], [3.853, 8.509, 22.486], [3.237, 4.769, 19.002], [5.06, 7.17, 20.482], [0.324, 3.526, 20.92], [0.753, 1.033, 18.349], [6.382, 8.506, 22.673], [5.271, 3.254, 22.966], [1.559, 9.938, 17.534], [7.501, 4.664, 19.809], [6.385, 1.503, 22.68], [0.108, 4.575, 18.677], [10.526, 6.756, 22.955], [3.204, 8.052, 20.56], [9.158, 6.758, 24.424], [6.714, 10.253, 24.491], [7.86, 8.507, 24.058], [9.11, 5.007, 22.471], [6.069, 7.152, 16.387], [1.46, 3.255, 24.493], [9.156, 10.258, 24.435], [3.857, 1.502, 22.486], [2.305, 0.72, 16.059], [9.522, 8.56, 20.079], [2.314, 6.407, 20.808], [7.862, 1.504, 24.062], [10.522, 10.258, 22.959], [3.905, 3.251, 24.442], [6.504, 2.244, 16.598], [9.395, 4.922, 20.22], [6.385, 5.006, 22.672], [6.715, 3.259, 24.487], [1.463, 6.753, 24.488], [2.482, 2.294, 20.208], [9.155, 3.257, 24.428], [1.736, 4.495, 17.645], [3.856, 5.001, 22.486], [4.414, 1.561, 19.908], [1.138, 1.506, 22.677], [6.716, 6.757, 24.486], [6.513, 1.686, 20.196], [8.718, 4.14, 14.172], [9.582, 8.551, 16.493], [7.758, 1.164, 19.517], [10.462, 9.923, 15.772], [3.404, 8.598, 13.805], [3.11, 7.857, 15.068], [1.709, 6.474, 17.163], [2.8, 2.992, 16.905], [5.429, 2.899, 18.237], [4.82, 2.963, 12.834], [1.916, 6.855, 14.682], [6.105, 8.98, 14.478], [4.873, 9.196, 13.023], [0.825, 4.791, 15.698], [8.118, 3.667, 16.618], [9.011, 1.963, 19.858], [5.745, 5.79, 17.677], [7.677, 4.373, 15.315], [0.966, 6.288, 15.817], [7.05, 0.464, 15.768], [3.626, 0.89, 18.105], [10.092, 8.107, 11.885], [3.361, 1.589, 16.697], [7.319, 9.689, 15.068], [10.171, 7.077, 15.77], [7.45, 5.883, 15.456]]}, "run_times": ["melt and quench of 2 cells with the learned potential PET-MAD, 64 runs (170 atoms): 2,314 to 6,516 s each on 4 vCPUs (AMD EPYC, Intel Xeon).", "r²SCAN relaxation, 128 runs (170 atoms): 113 to 1,440 s each on 16 vCPUs (AMD EPYC, Intel Xeon).", "HSE06 single point, 3 runs (170 atoms): 576 to 967 s each on 16 vCPUs (AMD EPYC, Intel Xeon)."]}